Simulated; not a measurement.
{"material": "amorphous Pb₃₈Nb₃₂Bi₃₀ oxide", "family": "optical oxide films and glasses", "design": {"base": "Bi", "second": "Nb", "second_percent": 32, "third": "Pb", "third_percent": 38, "fourth": null, "fourth_percent": 0}, "nominal_atomic_percent": {"Bi": 11.41, "Nb": 12.17, "O": 61.98, "Pb": 14.45}, "method": "One cell of this glass, which learned potentials quenched from the melt and DFT then relaxed. One cell's values scatter about the glass's. Springs kept the hot anions from pairing. So fast a quench leaves more disorder than a real glass has, and the composition may really crystallise or unmix. VASP then calculated the cells in r²SCAN+rVV10 at one k-point, without spin. A cell counts as relaxed if no force is over 0.15 eV/Å. A learned potential proposes how the ions follow a strain or a field, and directions in which it slides are pinned. That can leave one cell's modulus a fifth too high. The moduli are Voigt's averages, an upper bound. Neighbours are counted within 1.32 times the cation's usual distance to its three nearest anions, and their means are over the cations. The mean bond length averages each kind of bond's median. The formation energy is from the elements' crystals and molecules, whose runs had their own cutoff and k-meshes, with no correction. The electrons' responses are plain r²SCAN's. The spectrum is of independent electrons on a finer mesh, with the empty bands raised by HSE06's shift. Tauc's line is fitted where α is 30,000 to 200,000 per cm, and no gap is given where it ends well below the cells' lowest transitions. The index is at 633 nm, from ε∞ in a finite field, with that spectrum's dispersion.", "check_against_measurements": {"summary": "Against measurements on dense films and bulk glasses of oxides and oxynitrides, this method's mean error, and its root-mean-square error in a change, were: density 1% low and 5% (45 cases); Young's modulus 18% low and 21% (29 cases); index 1% high and 3% (34 cases); dielectric constant κ 3% low and 37% (76 cases); Tauc gap 13% low and 23% (31 cases, and 1 with no value). Over amorphous materials of all sorts, they were 1% high and 2% for 50 bond lengths, and 1% high and 13% for 53 coordination numbers. No formation energy or thermal conductivity was compared.", "properties": {"density": {"bar": "met", "least_change_taken_as_resolved": "12%"}, "Young's modulus": {"bar": "missed, with an error in a change of 21% (23% among films), against a bar of 11% and 64% for predicting no change", "least_change_taken_as_resolved": "26%"}, "refractive index": {"bar": "missed, with an error in a change of 4.1% among films, against a bar of 3.5% and 19% for predicting no change", "least_change_taken_as_resolved": "7%"}, "dielectric constant κ": {"bar": "missed, with an error in a change of 37% (45% among films), against a bar of 15% and 90% for predicting no change", "least_change_taken_as_resolved": "57%"}, "Tauc gap": {"bar": "missed, with an error in a change of 23%, against a bar of 9% and 39% for predicting no change", "least_change_taken_as_resolved": "26%"}, "mean bond length": {"bar": "missed, with an error in a change of 2.7% among films, against a bar of 2% and 22% for predicting no change", "least_change_taken_as_resolved": "4%"}, "mean coordination number": {"bar": "missed, with an error in a change of 13% (15% among films), against a bar of 10% and 69% for predicting no change", "least_change_taken_as_resolved": "17%"}}}, "atoms_in_the_cell": {"Bi": 12, "Nb": 12, "O": 63, "Pb": 15}, "density_g_per_cm3": 7.444, "youngs_modulus_gpa": 46.606, "mean_coordination": 5.256, "mean_bond_length_angstrom": 2.235, "formation_energy_ev_per_atom": -1.958, "bulk_modulus_gpa": 32.861, "shear_modulus_gpa": 18.442, "hse06_gap_between_levels_at_gamma_ev": 3.323, "failures": ["It gave no response to a field. Its Born charges missed their sum rule by over 0.1 e an atom, as a stalled run's can, and it is left out."], "structure_from_the_learned_potential": {"cubic_cell_side_angstrom": 12.585, "positions_angstrom": {"Bi": [[2.695, 2.411, 4.681], [1.425, 6.995, 9.914], [7.887, 10.382, 2.108], [5.623, 8.151, 12.404], [10.594, 12.051, 1.079], [4.813, 0.949, 8.697], [5.926, 8.027, 8.615], [3.426, 0.666, 12.25], [0.879, 10.147, 0.26], [7.286, 11.312, 11.203], [9.966, 11.601, 7.852], [1.562, 3.336, 7.723]], "Nb": [[10.933, 2.36, 7.683], [3.801, 10.332, 9.487], [6.379, 1.893, 5.169], [3.378, 9.9, 4.44], [2.539, 7.704, 6.892], [8.377, 9.07, 6.093], [6.095, 11.378, 6.318], [5.466, 4.511, 10.418], [0.694, 10.164, 9.559], [12.083, 4.519, 4.59], [8.151, 6.515, 1.053], [1.307, 0.291, 2.354]], "O": [[7.95, 1.713, 4.29], [0.207, 11.329, 2.026], [1.297, 3.907, 4.107], [11.261, 10.292, 0.124], [8.016, 9.021, 4.245], [2.322, 11.803, 0.681], [2.745, 9.427, 10.651], [3.161, 3.961, 6.165], [6.355, 0.936, 7.004], [8.83, 10.272, 10.338], [4.088, 12.018, 10.41], [2.988, 11.554, 3.624], [11.151, 0.322, 6.563], [8.517, 6.44, 3.082], [5.174, 6.33, 10.245], [3.121, 8.625, 3.189], [10.784, 3.524, 3.786], [7.488, 7.288, 11.954], [9.759, 11.241, 2.779], [9.766, 2.645, 6.2], [5.153, 2.243, 3.79], [12.406, 5.977, 3.459], [10.896, 5.551, 5.732], [5.475, 12.579, 4.932], [4.016, 8.787, 8.102], [12.464, 3.436, 6.435], [8.507, 11.739, 0.395], [2.219, 10.966, 8.572], [6.434, 3.56, 6.011], [10.447, 3.827, 8.661], [7.542, 4.78, 0.899], [5.047, 11.465, 7.951], [4.87, 3.65, 8.874], [1.86, 1.792, 11.5], [8.931, 8.759, 1.301], [9.809, 1.205, 8.765], [6.498, 1.171, 9.851], [7.269, 4.016, 10.579], [0.063, 8.723, 10.671], [5.16, 10.07, 5.121], [2.708, 6.301, 8.164], [12.369, 5.982, 9.12], [7.909, 11.391, 6.052], [6.412, 7.508, 1.761], [0.754, 11.332, 11.046], [5.6, 9.476, 10.11], [1.176, 8.469, 8.383], [6.438, 10.035, 0.157], [0.048, 1.843, 8.585], [8.382, 7.301, 6.443], [4.863, 3.697, 11.972], [0.26, 1.473, 1.399], [9.992, 6.468, 0.816], [1.058, 6.948, 5.924], [12.17, 3.457, 11.406], [6.801, 9.497, 7.202], [0.899, 0.76, 4.131], [10.063, 9.653, 6.618], [2.951, 1.325, 2.031], [3.815, 7.182, 5.686], [11.875, 10.908, 8.621], [2.107, 1.565, 6.656], [2.258, 9.553, 5.878]], "Pb": [[10.84, 5.0, 10.538], [10.213, 1.171, 4.441], [8.892, 4.615, 5.137], [12.28, 1.257, 10.753], [11.586, 7.187, 7.16], [2.11, 6.382, 3.872], [9.957, 8.76, 11.589], [10.448, 7.695, 2.773], [0.833, 12.264, 6.319], [7.789, 2.516, 8.59], [1.086, 3.367, 0.439], [4.865, 5.057, 6.923], [6.581, 7.238, 3.942], [6.928, 2.905, 0.058], [4.834, 0.163, 2.746]]}}, "structure_relaxed_by_dft": {"cubic_cell_side_angstrom": 11.996, "positions_angstrom": {"Bi": [[2.768, 2.14, 4.716], [1.74, 6.546, 9.505], [7.166, 9.73, 2.136], [4.812, 7.575, 0.317], [10.115, 11.104, 0.943], [4.622, 1.247, 8.087], [5.662, 7.905, 8.291], [3.118, 0.978, 11.593], [1.123, 9.379, 0.421], [6.487, 11.065, 10.815], [8.993, 11.332, 7.998], [1.459, 3.359, 7.859]], "Nb": [[10.458, 2.377, 7.058], [3.39, 10.062, 8.902], [6.151, 2.241, 4.703], [3.254, 9.196, 3.997], [2.02, 7.361, 6.335], [8.099, 8.83, 5.814], [5.754, 11.094, 5.824], [5.498, 4.838, 10.306], [0.319, 9.513, 9.277], [0.195, 4.744, 4.37], [7.739, 6.011, 1.082], [1.207, 0.179, 2.3]], "O": [[7.455, 1.301, 3.764], [0.227, 10.508, 2.075], [2.1, 4.217, 4.845], [10.721, 9.079, 0.5], [7.928, 8.339, 4.002], [2.294, 11.253, 0.591], [2.46, 9.079, 10.191], [4.504, 2.842, 5.979], [6.356, 0.926, 6.474], [8.271, 10.468, 9.9], [3.632, 11.78, 9.733], [2.834, 10.844, 3.278], [10.638, 0.43, 6.655], [8.358, 5.951, 2.918], [4.511, 6.431, 9.84], [3.219, 8.148, 2.448], [11.652, 3.415, 3.239], [6.491, 6.342, 11.465], [9.333, 10.296, 2.739], [9.419, 2.465, 5.534], [5.021, 2.488, 3.245], [0.848, 5.908, 3.047], [10.362, 5.267, 4.82], [4.828, 0.276, 4.619], [3.738, 8.514, 7.615], [11.941, 3.558, 6.318], [7.896, 11.151, 0.613], [1.649, 10.557, 8.204], [6.952, 3.91, 4.879], [9.625, 3.965, 7.887], [7.46, 4.174, 1.163], [4.492, 11.154, 7.313], [4.933, 3.944, 8.713], [1.455, 1.987, 10.946], [8.258, 8.176, 1.18], [9.238, 1.465, 8.551], [6.319, 1.078, 9.379], [7.28, 4.018, 10.214], [11.907, 7.894, 10.246], [4.972, 9.617, 4.686], [2.666, 5.882, 7.5], [0.39, 4.959, 9.105], [7.553, 10.84, 5.165], [5.989, 6.865, 1.964], [0.305, 10.583, 10.841], [5.246, 9.502, 9.607], [1.055, 7.984, 7.982], [5.794, 9.397, 0.331], [11.916, 2.098, 8.489], [7.96, 7.069, 6.49], [4.79, 3.786, 11.611], [11.945, 1.155, 1.325], [9.392, 6.116, 0.211], [0.577, 6.481, 5.706], [10.725, 3.117, 11.415], [6.612, 9.492, 7.0], [0.844, 0.708, 4.027], [9.763, 9.339, 6.184], [2.707, 1.407, 1.956], [3.392, 7.054, 4.974], [10.768, 10.228, 8.624], [2.047, 1.423, 6.614], [1.9, 9.113, 5.346]], "Pb": [[10.194, 4.796, 10.145], [9.371, 0.17, 4.413], [9.073, 3.699, 3.545], [11.343, 1.158, 10.429], [10.204, 6.114, 6.882], [3.068, 5.755, 3.092], [9.394, 8.158, 10.961], [10.05, 7.965, 2.701], [0.745, 11.527, 6.131], [7.465, 2.874, 8.147], [0.44, 3.331, 0.86], [4.668, 4.946, 6.699], [6.573, 6.378, 4.196], [6.831, 2.519, 11.944], [4.722, 0.336, 2.403]]}}, "run_times": ["melt and quench on the learned potential PET-MAD-S 1.6 (with VASP's single points, to correct its pressure), 6 runs (101 to 102 atoms): 4,554 to 9,589 s each on 4 vCPUs (AMD EPYC, Intel Xeon).", "r²SCAN+rVV10 relaxation in VASP, 6 runs (101 to 102 atoms): 917 to 3,108 s each on 16 vCPUs (AMD EPYC, Intel Xeon).", "r²SCAN response to a field in VASP, with no result: 20,290 s on 16 vCPUs (AMD EPYC).", "r²SCAN+rVV10 elastic constants in VASP, 6 runs (101 to 102 atoms): 1,382 to 2,046 s each on 16 vCPUs (AMD EPYC, Intel Xeon).", "HSE06 levels in VASP, 4 runs (101 to 102 atoms): 337 to 586 s each on 16 vCPUs (AMD EPYC, Intel Xeon).", "r²SCAN optical spectrum in VASP, 4 runs (101 to 102 atoms): 1,023 to 1,233 s each on 16 vCPUs (AMD EPYC).", "r²SCAN response to a field in VASP, 3 runs (101 to 102 atoms): 2,780 to 15,254 s each on 16 vCPUs (AMD EPYC).", "a step, with no result, 2 runs: 8,698 to 10,528 s each on 16 vCPUs (AMD EPYC).", "r²SCAN+rVV10 force constants in VASP (102 atoms): 1,048 s on 16 vCPUs (Intel Xeon)."]}